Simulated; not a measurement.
{"material": "amorphous SiO₂/largely crystalline HfO₂ with an oxide layer of 50% Al and 50% Dy", "family": "dipole layers between amorphous silica and largely crystalline hafnia", "design": {"dopant": "Al", "codopant": "Dy", "share": 50}, "added_cations_1e14_per_cm2": {"Al": 3.63, "Dy": 3.63}, "method": "Learned potentials made this structure. NEP89 quenched the two films, and PET-MAD relaxed them, and then, with every mass set to 25 u, melted the middle of the stack at 5000 K, held it at 3200 K for 4.5 ps, cooled it to 1400 K in 9 ps and then to 100 K, and relaxed it. r²SCAN in our DFT code at 500 eV (PAW, Γ point, dipole correction) then relaxed it for up to 12 steps, towards 0.12 eV/Å. Atoms tagged 0 stayed where the potentials put them, and those tagged 2 moved as one body. The undoped stacks' and crystalline oxides' values were calculated beforehand in our DFT code, with the same PAW files. A threshold shift is the vacuum step of a blank, which is the same stack with a layer of HfO₂, less this stack's. The learned potential is poor for open 4f shells, so it melted Y in place of Dy, and only the DFT relaxation tells the two apart. There Dy is trivalent, with its 4f electrons held in the core, so their levels are left out of the gap.", "check_against_measurements": "This method missed its check: for six elements, differences between mean shifts were 0.32 V off, where 0.25 was allowed and predicting no change gives 0.44. That supports a large change's direction, and not its size. The other quantities are unchecked. Measured with Al alone, in other stacks: +40 mV for each 10¹⁴/cm² (Suarez-Segovia et al., IEEE Electron Device Letters), and +0.12 V for 0.56 nm of its oxide (Zheng et al., IEEE Transactions on Electron Devices, 2022). Measured with Dy alone, in other stacks: about −0.25 V from a 1 nm cap, of which an unknown share reached the interface (Van Elshocht et al., Journal of Vacuum Science and Technology B 27, 209, 2009).", "limits": "There is no silicon channel, gate metal or fixed charge, and the layer was put at the interface by hand. The potentials have no explicit long-range electrostatics. PET-MAD's energies favour large dipoles more than r²SCAN's do, so it probably exaggerates differences between layers. The slab's free faces can set its gap. The melt's height is fixed by an assumed volume for each oxide, which the added thickness mostly repeats.", "note": "This is one small glass. Its step scatters from glass to glass by 0.6 to 1.2 V, depending on the layer, so only the mean of many is a prediction. A state's shares are as our DFT code divides it among the atoms, and another division would give other shares.", "caution": "Some of these results are doubtful; see the notes after them.", "zero_of_the_shifts": "The blank only adds HfO₂ to HfO₂, which should shift nothing, yet its vacuum step lies 0.26 ± 0.05 V from that of the stack with no layer, for an unknown cause. So the zero of these shifts is unsure by about that much, and those from the blank were mostly more negative than the measured ones. This layer's mean shift is negative from the blank and positive from the stack with no layer, so the calculation doesn't show which way it moves a threshold.", "threshold_shift_of_all_cells_V": {"mean": -0.203, "standard_error": 0.077, "cells": 127, "mean_from_the_stack_with_no_layer": 0.067}, "r2SCAN": {"vacuum_step_hafnia_less_silica_eV": -2.127, "slab_gap_eV": 3.823, "highest_filled_state_shares": {"O": 0.94, "Si": 0.04, "Hf": 0.0, "Dy": 0.01, "Al": 0.01}, "lowest_empty_state_shares": {"O": 0.4, "Si": 0.0, "Hf": 0.6, "Dy": 0.0, "Al": 0.0}, "threshold_shift_V": 0.85, "largest_force_left_eV_per_angstrom": 4.379, "dopants": {"Al": {"effective_coordination_number": 3.81, "oxygen_bond_angstrom": 1.748, "share_of_its_oxygens_on_Si": 0.6, "share_of_its_oxygens_on_Hf": 0.27}, "Dy": {"effective_coordination_number": 5.31, "oxygen_bond_angstrom": 2.25, "share_of_its_oxygens_on_Si": 0.52, "share_of_its_oxygens_on_Hf": 0.57}}, "Si_O_Si_bridges": 40, "oxygens_on_one_Si": 16, "O_O_bonds": 0}, "structure_from_the_learned_potentials": {"cell_angstrom": [10.5, 10.5, 29.0], "elements": "O O O O O O Si O Si Si Si O O O O O Si Si Si O O O O O O Si Si Si O O O Si O O O O Si O O O O Si O O O O Si Si O O Si Si O O Si O O O O O Si Si Si Si O O O Si O O O Si O O Hf O O Hf Hf Hf O O O Hf O O O O Hf O O O Hf O O Hf O O O O Hf O Hf O O Hf O O O O O O Hf Hf Hf O Hf Hf O O O Hf Hf O Hf O O O Hf O Hf O O O O O O O O Hf Hf O O Hf O O O O Dy O Al Dy O O O Dy O Al Al O O Dy Al O", "tags": "01000110010010111010110110011101111010000110111101110000110000011010101022221112112112212212212122211122122221112211111112221112121121212122221111111111111111111111", "positions_angstrom": [[2.609, 7.785, 8.33], [7.77, 4.867, 11.605], [5.663, 5.964, 8.547], [4.306, 8.141, 6.382], [8.296, 1.01, 6.219], [5.588, 6.463, 11.405], [8.301, 3.395, 11.211], [8.242, 5.737, 7.542], [5.286, 4.387, 8.481], [0.666, 6.136, 14.144], [10.488, 8.053, 6.496], [6.395, 3.799, 7.472], [1.736, 1.848, 12.602], [2.153, 3.563, 5.762], [5.23, 3.786, 9.98], [1.263, 9.794, 9.456], [1.449, 5.908, 11.178], [8.825, 5.439, 6.056], [1.274, 8.188, 9.148], [3.838, 4.085, 7.819], [4.861, 1.171, 10.217], [3.044, 5.96, 11.397], [0.274, 1.742, 6.052], [6.966, 2.428, 11.293], [5.936, 9.57, 13.609], [6.728, 1.001, 6.549], [0.624, 3.317, 6.296], [4.327, 9.375, 13.54], [7.695, 6.872, 9.889], [9.94, 0.286, 11.089], [6.477, 1.127, 8.177], [5.807, 0.179, 9.337], [1.828, 7.151, 14.521], [6.835, 9.956, 10.313], [4.369, 2.587, 12.308], [6.797, 8.0, 7.566], [0.184, 3.545, 9.402], [1.538, 8.068, 5.978], [9.853, 0.628, 8.246], [2.889, 5.972, 6.307], [6.051, 10.086, 6.125], [4.222, 6.712, 12.235], [0.727, 2.032, 9.963], [4.785, 4.361, 5.402], [3.61, 0.32, 13.526], [0.991, 4.663, 10.234], [3.199, 1.902, 13.284], [0.15, 0.454, 9.631], [9.567, 6.902, 5.758], [9.079, 3.53, 9.725], [8.654, 0.607, 15.176], [7.19, 6.341, 11.355], [9.976, 4.324, 5.726], [4.895, 9.647, 8.447], [7.15, 6.618, 8.359], [6.222, 2.207, 5.565], [4.357, 6.158, 13.725], [1.047, 7.327, 10.488], [7.487, 4.775, 5.293], [0.604, 3.731, 7.85], [3.409, 4.463, 6.285], [5.507, 8.925, 7.128], [6.265, 3.812, 5.851], [5.332, 2.511, 10.995], [3.906, 8.344, 12.342], [0.049, 7.833, 8.148], [9.468, 2.864, 12.168], [2.859, 7.511, 6.747], [7.763, 7.265, 12.597], [9.984, 9.557, 6.147], [7.36, 0.305, 16.21], [9.77, 0.587, 6.639], [8.915, 3.608, 21.693], [1.922, 8.859, 21.7], [7.165, 10.272, 22.178], [3.665, 1.213, 23.707], [3.484, 5.835, 16.416], [3.769, 0.936, 18.502], [2.05, 3.562, 19.55], [5.417, 2.36, 23.281], [1.6, 4.861, 17.975], [3.68, 4.751, 20.008], [3.67, 8.904, 23.658], [2.153, 3.716, 16.186], [7.879, 5.129, 15.006], [1.918, 6.137, 21.89], [7.168, 6.463, 23.702], [0.188, 7.474, 20.012], [7.167, 5.022, 22.177], [1.918, 3.609, 21.696], [7.253, 4.795, 20.012], [5.42, 3.606, 21.694], [3.666, 10.272, 22.182], [5.699, 7.396, 17.676], [8.917, 8.857, 21.696], [8.982, 3.372, 19.56], [0.168, 6.463, 23.705], [5.416, 0.885, 21.893], [7.167, 1.214, 23.703], [0.182, 10.007, 20.015], [0.14, 6.15, 18.518], [0.673, 5.707, 12.578], [8.916, 2.36, 23.278], [3.668, 3.654, 23.652], [3.59, 7.497, 19.096], [1.919, 7.608, 23.282], [1.917, 0.886, 21.892], [0.166, 1.214, 23.705], [3.669, 6.461, 23.703], [10.051, 0.169, 15.991], [8.933, 7.328, 17.99], [5.495, 4.95, 18.185], [0.167, 10.274, 22.181], [3.667, 5.022, 22.177], [8.959, 8.708, 19.644], [7.127, 7.498, 19.811], [5.425, 3.451, 19.598], [7.235, 6.083, 18.403], [7.248, 2.283, 19.846], [1.01, 7.848, 17.661], [5.487, 2.027, 18.088], [5.418, 7.609, 23.278], [1.917, 2.36, 23.28], [0.166, 8.905, 23.656], [5.357, 8.624, 19.506], [5.366, 10.018, 17.993], [7.12, 10.028, 19.973], [8.917, 0.884, 21.89], [1.79, 8.801, 19.414], [5.415, 8.857, 21.694], [7.196, 0.857, 18.332], [3.666, 9.926, 20.0], [5.418, 6.134, 21.888], [0.308, 2.312, 19.427], [7.165, 8.905, 23.653], [2.852, 2.648, 17.778], [7.167, 3.656, 23.655], [8.981, 10.051, 18.157], [0.164, 3.656, 23.652], [0.167, 5.024, 22.178], [8.918, 7.609, 23.281], [8.918, 6.136, 21.891], [1.936, 10.482, 18.071], [0.102, 0.997, 17.851], [0.592, 2.543, 16.546], [8.737, 10.056, 13.964], [8.973, 4.822, 18.028], [8.749, 2.155, 17.82], [9.804, 8.491, 16.177], [7.719, 7.885, 15.538], [8.098, 6.668, 14.33], [9.178, 3.727, 15.871], [9.844, 7.019, 14.454], [8.586, 2.11, 14.729], [3.707, 2.174, 20.037], [6.051, 9.046, 15.974], [4.057, 8.602, 15.015], [0.221, 1.744, 11.863], [4.23, 6.225, 17.957], [3.077, 2.75, 14.673], [0.16, 4.767, 20.086], [7.673, 9.556, 12.218], [3.452, 6.887, 15.019], [0.662, 4.82, 15.126]]}, "structure_after_r2SCAN": {"cell_angstrom": [10.5, 10.5, 29.0], "elements": "O O O O O O Si O Si Si Si O O O O O Si Si Si O O O O O O Si Si Si O O O Si O O O O Si O O O O Si O O O O Si Si O O Si Si O O Si O O O O O Si Si Si Si O O O Si O O O Si O O Hf O O Hf Hf Hf O O O Hf O O O O Hf O O O Hf O O Hf O O O O Hf O Hf O O Hf O O O O O O Hf Hf Hf O Hf Hf O O O Hf Hf O Hf O O O Hf O Hf O O O O O O O O Hf Hf O O Hf O O O O Dy O Al Dy O O O Dy O Al Al O O Dy Al O", "tags": "01000110010010111010110110011101111010000110111101110000110000011010101022221112112112212212212122211122122221112211111112221112121121212122221111111111111111111111", "positions_angstrom": [[2.609, 7.785, 8.33], [8.105, 4.894, 11.623], [5.663, 5.964, 8.547], [4.306, 8.141, 6.382], [8.296, 1.01, 6.219], [5.81, 6.171, 11.492], [8.41, 3.366, 11.122], [8.242, 5.737, 7.542], [5.286, 4.387, 8.481], [1.129, 6.39, 13.945], [10.488, 8.053, 6.496], [6.395, 3.799, 7.472], [1.681, 1.606, 12.64], [2.153, 3.563, 5.762], [5.264, 3.768, 9.938], [1.417, 9.877, 9.295], [1.665, 6.003, 10.979], [8.825, 5.439, 6.056], [1.29, 8.255, 9.097], [3.838, 4.085, 7.819], [4.959, 1.095, 10.247], [3.261, 6.113, 11.059], [0.274, 1.742, 6.052], [7.006, 2.505, 11.262], [6.378, 9.892, 13.37], [6.728, 1.001, 6.549], [0.624, 3.317, 6.296], [4.792, 9.521, 13.181], [7.76, 6.898, 9.866], [9.999, 0.075, 10.883], [6.477, 1.127, 8.177], [5.886, 0.13, 9.326], [2.118, 7.508, 14.384], [7.007, 9.915, 10.206], [4.291, 2.696, 12.097], [6.797, 8.0, 7.566], [0.281, 3.533, 9.429], [1.538, 8.068, 5.978], [9.853, 0.628, 8.246], [2.889, 5.972, 6.307], [6.051, 10.086, 6.125], [4.388, 6.746, 12.005], [0.8, 2.031, 9.964], [4.785, 4.361, 5.402], [3.919, 0.358, 13.21], [1.065, 4.741, 10.171], [3.247, 1.867, 13.08], [0.312, 0.535, 9.532], [9.567, 6.902, 5.758], [9.154, 3.542, 9.625], [9.246, 1.073, 14.82], [7.403, 6.312, 11.359], [9.976, 4.324, 5.726], [4.895, 9.647, 8.447], [7.15, 6.618, 8.359], [6.222, 2.207, 5.565], [4.232, 6.314, 13.479], [1.128, 7.442, 10.466], [7.487, 4.775, 5.293], [0.604, 3.731, 7.85], [3.409, 4.463, 6.285], [5.507, 8.925, 7.128], [6.265, 3.812, 5.851], [5.388, 2.503, 10.927], [4.445, 8.432, 12.017], [0.049, 7.833, 8.148], [9.535, 2.72, 12.017], [2.859, 7.511, 6.747], [7.962, 7.348, 12.54], [9.984, 9.557, 6.147], [7.946, 0.671, 15.782], [9.77, 0.587, 6.639], [9.625, 4.005, 21.271], [2.632, 9.256, 21.278], [7.876, 10.67, 21.756], [4.376, 1.61, 23.285], [4.022, 6.181, 16.16], [4.461, 1.324, 18.134], [2.739, 3.945, 19.175], [6.127, 2.757, 22.859], [2.211, 5.183, 17.586], [4.339, 5.149, 19.546], [4.381, 9.301, 23.236], [2.721, 3.964, 15.855], [8.41, 5.912, 15.39], [2.628, 6.534, 21.468], [7.878, 6.861, 23.28], [0.866, 7.879, 19.627], [7.877, 5.42, 21.755], [2.628, 4.006, 21.274], [7.93, 5.14, 19.541], [6.13, 4.003, 21.272], [4.377, 10.669, 21.76], [6.318, 7.768, 17.169], [9.627, 9.254, 21.274], [9.64, 3.742, 19.216], [0.879, 6.861, 23.282], [6.126, 1.283, 21.47], [7.878, 1.611, 23.281], [0.888, 10.413, 19.564], [0.848, 6.536, 18.158], [1.113, 5.871, 12.458], [9.626, 2.758, 22.856], [4.379, 4.052, 23.23], [4.323, 7.839, 18.808], [2.63, 8.005, 22.86], [2.628, 1.284, 21.47], [0.877, 1.612, 23.283], [4.379, 6.859, 23.281], [10.631, 0.53, 15.577], [9.706, 7.694, 17.472], [6.145, 5.287, 17.754], [0.877, 10.671, 21.759], [4.378, 5.42, 21.754], [9.61, 9.043, 19.218], [7.853, 7.878, 19.233], [6.123, 3.842, 19.198], [7.907, 6.383, 17.758], [7.917, 2.612, 19.476], [1.805, 8.241, 17.314], [6.17, 2.42, 17.686], [6.128, 8.006, 22.856], [2.628, 2.757, 22.858], [0.877, 9.302, 23.234], [6.085, 8.955, 19.085], [6.053, 10.409, 17.621], [7.801, 10.383, 19.564], [9.627, 1.281, 21.468], [2.509, 9.209, 19.025], [6.126, 9.255, 21.271], [7.852, 1.233, 17.95], [4.365, 10.309, 19.593], [6.128, 6.532, 21.466], [0.973, 2.687, 19.059], [7.875, 9.303, 23.231], [3.504, 3.001, 17.408], [7.878, 4.054, 23.232], [9.64, 10.442, 17.781], [0.874, 4.053, 23.229], [0.877, 5.421, 21.756], [9.628, 8.006, 22.859], [9.628, 6.533, 21.468], [2.62, 10.883, 17.676], [0.75, 1.342, 17.564], [1.131, 2.909, 16.274], [9.49, 10.988, 13.22], [9.74, 5.194, 17.747], [9.387, 2.544, 17.448], [10.655, 8.849, 15.837], [8.42, 8.71, 14.964], [8.591, 7.146, 14.295], [9.816, 4.109, 15.685], [10.288, 7.185, 14.228], [9.09, 2.616, 14.539], [4.402, 2.566, 19.656], [6.523, 9.454, 15.687], [4.552, 8.782, 14.664], [0.046, 1.326, 12.169], [4.838, 6.506, 17.674], [3.34, 2.741, 14.451], [0.888, 5.151, 19.708], [8.072, 9.661, 11.992], [3.786, 7.23, 14.83], [1.18, 5.145, 14.966]]}, "notes_on_the_results": {"known_limit": "Where our DFT code holds a lanthanide's 4f shell in the core, it uses pslibrary's PAW files with an added f projector. That projector was set by agreement with VASP, so a repeat in VASP isn't wholly independent. "}, "run_times": ["melt and quench of 2 cells with the learned potential PET-MAD, 64 runs (164 atoms): 2,225 to 6,183 s each on 4 vCPUs (AMD EPYC, Intel Xeon).", "r²SCAN relaxation in our DFT code, 128 runs (164 atoms): 113 to 864 s each on 16 vCPUs (AMD EPYC, Intel Xeon).", "HSE06 single point in our DFT code, 4 runs (164 atoms): 510 to 821 s each on 16 vCPUs (AMD EPYC, Intel Xeon)."]}